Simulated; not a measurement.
{"formula": "Ba4Mn3TiO12", "space_group": "R-3m", "property": "band gap and magnetic moments under pressure", "method": {"name": "r²SCAN+U (U = 1.7 eV on Mn and 1.4 eV on Ti), from cells of slightly less and more volume with the shape and atoms relaxed, at 0 K", "program": "dft", "known_error": "In our tests of r²SCAN on nine mostly stiff crystals without moments, the gap's dE/d ln V was on average 1.0 eV from the measured one and its dE/dP 7 meV per GPa, though a soft crystal's error per GPa can be many times that, and those tests say nothing of a magnet's slopes."}, "notes": ["The remaining notes are on the crystal's structure and ground state.", "In our tests on oxides, the gap in r²SCAN with a U missed measured ones by 0.5 eV on average, and was about as often too wide as too narrow.", "r²SCAN+U can choose the wrong magnetic order, or give one to a crystal that really has none."], "caution": "Some of these results are doubtful; see the notes after them.", "structure": {"cell": {"a": 5.667, "c": 27.799}, "sites": [["Ba", "6c", 0, 0, 0.2125], ["Ba", "6c", 0, 0, 0.3729], ["Mn", "3a", 0, 0, 0], ["Mn", "6c", 0, 0, 0.0901], ["Ti", "3b", 0, 0, 0.5], ["O", "18h", 0.1471, 0.8529, 0.956], ["O", "18h", 0.1662, 0.8338, 0.1263]], "relaxed_in": "r²SCAN+U (U = 1.7 eV on Mn and 1.4 eV on Ti)", "starting_structure": "a guess, made by putting other elements into another crystal's structure, and relaxing or resizing it with learned potentials"}, "values": {"gap_slope_with_pressure_meV_per_GPa": null, "gap_slope_with_log_volume_eV": null, "least_direct_gap_slope_with_log_volume_eV": -3.69, "log_moment_slope_with_log_volume": 0.42, "hydrostatic_bulk_modulus_GPa": 135}, "ground_state": {"method": "r²SCAN+U", "program": "dft", "energy_above_hull_meV_per_atom": 0, "band_gap_eV": 2.49, "magnetic_order": "antiferromagnetic"}, "notes_on_the_results": {"notes": ["With 2% less and more volume (steps of 0.02 in ln V), and the shape and atoms relaxed, in the same magnetic order, the pressure changes by +2.85 and −2.57 GPa, which is a bulk modulus of 135 GPa. Each 1% of volume changes a by 0.35% and c by 0.30%.", "The r²SCAN+U gap changes by +77 meV when squeezed and by −95 meV when stretched. Those make no single slope, as the bottom of the conduction bands moves to another k-point when squeezed. The squeezed side alone gives a dE/d ln V of −3.83 eV and the stretched side −4.73, and neither counts as a result.", "The least direct gap changes by +75 meV when squeezed and by −73 meV when stretched, so its dE/d ln V is −3.69 eV and its dE/dP is 27.3 meV per GPa.", "The integral of the spin density's size, which is 0.50 μB per atom, changes by −0.82% when squeezed and by +0.85% when stretched, so d ln m/d ln V is 0.42."]}, "run_times": {"this_property": ["r²SCAN+U relaxation in a fixed cell, 5 runs (40 atoms, 100 k-points, spin-polarised): from 22 s (1 step) to 53 s (4 steps) on 16 vCPUs (AMD EPYC), summing to 3.5 min.", "r²SCAN+U single point with band energies, 3 runs (40 atoms, 100 k-points, spin-polarised): from 26 s (bands at 17 k-points) to 29 s (bands at 18 k-points) on 16 vCPUs (AMD EPYC), summing to 81 s.", "Together these used 78 vCPU-minutes."]}}